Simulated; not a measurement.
{"formula": "AgWCl6", "space_group": "P-1", "property": "relaxed structure and formation energy", "method": {"name": "r²SCAN+U+rVV10 (U = 3 eV on W)", "program": "dft", "known_error": "On oxides and halides with a U in our tests, it missed measured formation enthalpies by 0.03 eV per atom and volumes by 2% on average. Its competing phases and elements may have used any of our builds. Put on one zero, their energies agreed within 0.13 meV per atom in nine of ten, but about one magnetic run in fifty ended in another state."}, "notes": ["A learned potential took the relaxation's first steps, and DFT finished it. No distortion of lower symmetry was looked for, except any that an order of spins or orbitals brings, so the crystal may be unstable against one.", "The values with spin–orbit coupling rest on a further run, with no atom moved and the spins started along c. All the others leave it out.", "The hull is built from a list of measured and predicted phases of these elements, in the same method. Most of those were relaxed by a learned potential and then loosely by DFT, which in a few left the potential's cell as it was.", "The energies of the metals with a U, and of O₂, F₂ and Cl₂, each have a shift that is fitted to measured formation enthalpies.", "A label such as Cl1 counts that element's sites, in the structure's order.", "The formation energy is relative to fcc Ag, W's fitted energy and Cl₂'s fitted energy.", "Our list of phases has no other structure of this formula, so none was compared.", "The formation energy isn't corrected for spin–orbit coupling.", "The magnetic orders were compared without spin–orbit coupling, which is strong on W, and can change which is lowest.", "r²SCAN+U+rVV10 can choose the wrong magnetic order, or give one to a crystal that really has none.", "A U can give moments to a compound with one d electron that really has none, as it does the metal SrVO₃, and VO₂, whose ions really pair.", "With a U, an order of the d orbitals can distort a crystal far more than it really does."], "caution": "Some of these results are doubtful; see the notes after them.", "structure": {"cell": {"a": 6.137, "b": 6.191, "c": 6.717, "alpha": 62.63, "beta": 63.48, "gamma": 60.4}, "sites": [["Ag", "1a", 0, 0, 0], ["W", "1h", 0.5, 0.5, 0.5], ["Cl", "2i", 0.1013, 0.4452, 0.7355], ["Cl", "2i", 0.2771, 0.9028, 0.2618], ["Cl", "2i", 0.4467, 0.7171, 0.7332]], "relaxed_in": "r²SCAN+U+rVV10 (U = 3 eV on W)", "before_relaxation": {"source": "a calculated one from the Alexandria database", "space_group": "R-3", "cell": {"a": 6.376, "c": 17.386}, "sites": [["Ag", "3a", 0, 0, 0], ["W", "3b", 0, 0, 0.5], ["Cl", "18f", 0.0124, 0.3074, 0.4224]]}}, "values": {"formation_energy_eV_per_atom": -0.867, "energy_above_hull_meV_per_atom": 6, "band_gap_eV": 0.44, "gap_is_direct": false, "least_direct_gap_eV": 0.66, "density_g_per_cm3": 4.43, "volume_Å3_per_atom": 23.62, "magnetic_order": "ferromagnetic", "kind_of_order_is_decided_in_this_method": false, "net_moment_μB_per_formula_unit": 1.0, "band_gap_with_spin_orbit_eV": 0.4, "dimensions_of_bonding": 3, "is_polar": false, "nearest_neighbours_Å": {"W–Cl": 2.33, "Ag–Cl": 2.65}, "neighbours": {"Ag": "6 Cl (2 at 2.65, 2 at 2.71 and 2 at 2.75 Å) [AgCl₆ octahedron]", "W": "6 Cl (2 at 2.33, 2 at 2.34 and 2 at 2.36 Å) [WCl₆ octahedron]", "Cl1": "1 W at 2.34 Å and 1 Ag at 2.71 Å (W–Cl–Ag 130°)", "Cl2": "1 W at 2.36 Å and 1 Ag at 2.65 Å (W–Cl–Ag 129°)", "Cl3": "1 W at 2.33 Å and 1 Ag at 2.75 Å (W–Cl–Ag 130°)"}, "lowest_mixture_of_other_formulas": [{"formula": "WCl5", "space_group": "P-1", "share_of_atoms": 0.75, "formation_energy_eV_per_atom": -0.957, "structure_is_by_analogy": true}, {"formula": "AgCl", "space_group": "Fm-3m", "share_of_atoms": 0.25, "formation_energy_eV_per_atom": -0.617, "structure_is_from": "the Materials Project"}], "energy_above_that_mixture_meV_per_atom": 6}, "notes_on_the_results": {"notes": ["The crystal's relaxation began in space group R-3 with 8 atoms in the primitive cell, and didn't keep that symmetry.", "Through its 6 Cl, Ag shares corners with 6 W. Through its 6 Cl, W shares corners with 6 Ag.", "The magnetic order is undecided, since the lowest states are too close to rank with confidence.", "The gap depends on the order: in r²SCAN+U+rVV10 and on the same k-points, another state, with opposed spins and no net moment, has a gap that is 0.50 eV wider.", "Occupations of the d shells' natural orbitals, out of 1 for each spin, with U = 3 eV on W: W, majority 0.98, 0.45, 0.44, 0.36, 0.33 and minority 0.42, 0.41, 0.27 × 2, 0.21.", "The electrons with a U may settle in several states, and this is the lowest that a search found in this cell. The orbitals with a U have less symmetry than the starting structure, and the atoms were free to follow.", "The band gap is indirect, from Γ to the zone-boundary point k = (0.5, 0.5, 0.5). Both edges of the gap belong to the majority spin. The least direct gap within one spin lies at Γ. Here k is in the reciprocal axes of the conventional cell.", "The gap in r²SCAN+U+rVV10 may be too narrow, but a U on Mo or W can also open a gap in a crystal that is really a metal."]}, "run_times": {"relaxation_and_ground_state": ["The learned potential PET-MAD, first guess at the structure, which DFT may not use (8 atoms): 9 s on 4 vCPUs (AMD EPYC).", "r²SCAN+U+rVV10 single point (8 atoms, 4×4×4 k-mesh, spin-polarised): 62 s on 4 vCPUs (Intel Xeon).", "r²SCAN+U+rVV10 search for the lowest filling of the orbitals, 3 runs (8 atoms, spin-polarised, light settings): from 28 s to 5.8 min (both of those: 3×3×3 k-mesh) on 4 vCPUs (Intel Xeon), summing to 11 min.", "r²SCAN+U+rVV10 single point, 15 runs (8 atoms): from 11 s (3×3×3 k-mesh, spin-polarised, light settings) to 38 s (48 k-points, spin-polarised) on 4 vCPUs (Intel Xeon), summing to 6.5 min.", "r²SCAN+U+rVV10 single point, 11 runs (spin-polarised): from 5 s (16 atoms, 32 k-points, light settings) to 92 s (32 atoms, 64 k-points) on 16 vCPUs, summing to 3.6 min.", "r²SCAN+U+rVV10 relaxation, 6 runs (spin-polarised): from 21 s (8 atoms, 256 k-points, 2 steps) to 59 s (16 atoms, 128 k-points, 6 steps) on 16 vCPUs, summing to 4.0 min.", "r²SCAN+U+rVV10 single point with band energies, 4 runs (8 atoms, spin-polarised): from 4 s (4×4×4 k-mesh, bands at 17 k-points) to 25 s (256 k-points, bands at 15 k-points) on 16 vCPUs, summing to 58 s.", "r²SCAN+U+rVV10+SOC single point with band energies (8 atoms, 4×4×4 k-mesh, bands at 17 k-points): 32 s on 16 vCPUs (Intel Xeon).", "Together these used 3.6 vCPU-hours."]}}